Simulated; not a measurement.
{"formula": "Cs2BaCu3F12", "space_group": "C2/m", "property": "magnetic ground state among collinear orders", "method": {"name": "r²SCAN", "program": "dft", "known_error": "On oxides and halides that come out as metals without a U in our tests, it told rightly whether a magnet has a net moment or is an antiferromagnet in 25 of 44, and gave moments to 32 of 38 that have no magnetic order. Its competing phases and elements may have used any of our builds. Put on one zero, their energies agreed within 0.13 meV per atom in nine of ten, but about one magnetic run in fifty ended in another state."}, "notes": ["The moments are spins alone, and a site's is that within a sphere whose radius is about 0.4 of its atom's shortest bond.", "A label such as Cu2 counts that element's sites, in the structure's order.", "Without a U, r²SCAN can turn an insulating oxide or halide with moments into a metal.", "r²SCAN can give a metal moments that are too large, or that the real one lacks, and can choose the wrong order."], "caution": "Some of these results are doubtful; see the notes after them.", "values": {"magnetic_order": "antiferromagnetic", "kind_of_order_is_decided_in_this_method": false, "net_moment_μB_per_formula_unit": 0.0, "site_moments_μB": {"Cu2": [1.0, -1.0], "Cu1": [1.08, -1.08], "F2": [0.13, -0.13], "F1": [0.11, -0.11], "F4": [0.1, -0.1]}, "list_of_orders": [{"order": "the ground state's order (spins opposed in 2/3 of the Cu–Cu pairs at 3.73 Å, 1/3 at 6.35 Å and 2/3 at 6.45 Å)", "energy_meV_per_magnetic_atom": -24}, {"order": "spins opposed in 2/3 of the Cu–Cu pairs at 3.73 Å, 2/3 at 6.35 Å and 2/3 at 6.45 Å", "energy_meV_per_magnetic_atom": -24}, {"order": "spins opposed in 2/3 of the Cu–Cu pairs at 3.73 Å, 1/3 at 6.35 Å and 1/3 at 6.45 Å", "energy_meV_per_magnetic_atom": -14.2}, {"order": "spins opposed in 2/3 of the Cu–Cu pairs at 3.73 Å, 2/3 at 6.35 Å and 1/3 at 6.45 Å", "energy_meV_per_magnetic_atom": -14.2}, {"order": "parallel spins", "energy_meV_per_magnetic_atom": 0}]}, "structure": {"cell": {"a": 12.573, "b": 7.539, "c": 7.476, "beta": 125.39}, "sites": [["Cs", "4i", 0.4035, 0, 0.6331], ["Ba", "2a", 0, 0, 0], ["Cu", "2c", 0, 0, 0.5], ["Cu", "4e", 0.25, 0.25, 0], ["F", "4i", 0.1192, 0, 0.4277], ["F", "4i", 0.2664, 0, 0.1019], ["F", "8j", 0.0945, 0.1844, 0.717], ["F", "8j", 0.1422, 0.2886, 0.0908]], "relaxed_in": "r²SCAN", "starting_structure": "a calculated one from the Alexandria database"}, "ground_state": {"method": "r²SCAN", "program": "dft", "energy_above_hull_meV_per_atom": 6}, "notes_on_the_results": {"notes": ["By their coarse meshes of k-points, the list's energies can be several meV off.", "The crystal's relaxation began in space group R-3m with 18 atoms in the primitive cell, and didn't keep that symmetry.", "The magnetic order is undecided, since the lowest states are too close to rank with confidence. One of them has a net moment of 1.2 μB per formula unit, and the values are for another. Spins are opposed in all of the Cu1–Cu2 pairs at 3.71 Å and in none of the Cu2–Cu2 pairs at 3.77 Å. The pairs that F bridges at over 140° are Cu–F–Cu at 3.71 Å (147°), all opposed; and Cu–F–Cu at 3.77 Å (141°), all parallel.", "This is the lowest state found from eight collinear starts. The list's distances and energies, per Cu, are from rougher runs with fewer k-points, on the structure relaxed from parallel spins. With the two compared states relaxed and with the full k-points, this state lies 30 meV per Cu below parallel spins. The list leaves out further states, from −4.6 up.", "By our own fit to the orders' energies, the Cu–Cu pairs at 3.73 Å favour opposed spins, yet this order has 1/3 of them parallel. So a non-collinear order, which this search leaves out, is likely to be lower on the undistorted crystal, although this order's distortion can make up for that.", "The ground state's Fermi level lies about 0.5 eV above a gap of about 0.4 eV, with 2 electrons between them for every 36 atoms."]}}